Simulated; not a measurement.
{"title": "On CuCl₂(001), one Cu atom takes 1 SCH₃ in exchange for the surface's halide", "sort": "ligand exchange", "process": "A model of a step in thermal atomic layer etching. Materials and reagents are varied systematically, so this pair needn't be a known or workable etch.", "surface": "CuCl₂(001). The reacting atom is one of the top Cu atoms, chosen for its low coordination. It starts with 4 Cl as neighbours, of which no Cl is terminal.", "notation": "Each energy is that of its equation's right side less the left, so it's negative where energy is released. What isn't in square brackets is a gas.", "series": [{"series": "On chlorides, heavier halides and chlorinated surfaces, a metal atom takes 1 SCH₃ in exchange for the surface's halide", "what_changes": "the surface", "here": "CuCl₂(001)"}, {"series": "On CuCl₂(001), one Cu atom takes 1 of an anionic ligand in exchange for the surface's halide", "what_changes": "the ligand", "here": "SCH₃"}, {"series": "On CuCl₂(001), one Cu atom takes one SCH₃ after another", "what_changes": "their number", "here": 1}], "method": {"slab": "The slab was cut from the crystal, at r²SCAN+rVV10's lattice, as a stoichiometric and nonpolar one whose ending the learned potential PET-MAD chose. Both its sides were relaxed in r²SCAN+rVV10 before its lowest atoms were held. Its ions start in high spin, all parallel. The searches for lower electronic states keep that order, and no Hubbard U is used. For this record DFT relaxed all but the 30 held atoms of the slab's 90 (Cu₃₀Cl₆₀), in a periodic cell of 13.04 by 13.04 Å at 101° (1.67 nm²) that is 27.5 Å high.", "dft": "Plane-wave PAW DFT in our DFT code, with a cutoff of 570 eV (around which the plane waves fade out), the Γ point alone, Gaussian smearing of 0.02 eV and a dipole correction. Each gas is one molecule in a box, at the same cutoff. Structures were converged on r²SCAN+rVV10's own forces, to 0.03 eV/Å unless a doubt says otherwise, by our optimiser, in which a learned potential only chooses the next point. Each energy is then a single point with a search for lower electronic states, magnetic ones included. The values in HSE06-D3(BJ), rev-vdW-DF2 and RPBE are such single points on r²SCAN+rVV10's structures, and not those methods' own minima or saddles. RPBE has no dispersion term, so can put a state that dispersion binds, as it does a large adsorbed molecule, far too high.", "search": "Each changed surface was searched with the potential PET-MAD-S 1.6, learned from r²SCAN without spin, with D3(BJ) added, in 144 to 480 relaxations from random starts, short hot dynamics, ligands placed anew and hops of anions. The lowest forms were then annealed and ranked again by a second learned potential, for further starts. Only forms in which every ligand is whole and bonded to the reacting atom, and no other metal atom has moved by over 1.6 Å, were counted. Those counts include a deeper search, from new starts and with more moves of anions, for the surface without its Cu atom and 2 Cl. The vacancy was also searched without the limit on moves, which gained 0.1 eV at most. Molecules' shapes and spins were searched with the learned potential OrbMol-v2. DFT relaxed the lowest one or few of each, and its own lowest is given. A lower form may exist.", "crystal": "The bulk crystal is CuCl₂ in the space group C2/m, relaxed in r²SCAN+rVV10, with a 7×7×4 mesh of k-points. It starts as a ferromagnet, and its largest moment in μB ends at 0.7 in HSE06-D3(BJ), 0.5 in RPBE, 0.5 in rev-vdW-DF2 and 0.6 in r²SCAN+rVV10."}, "known_errors": ["This sort missed our check against the temperatures at which chlorosilanes and TiCl₄ begin to etch fluoride powders, which tests only an order. Over 17 cases, the energy of an atom's whole removal from one flat face in r²SCAN+rVV10 put 28 of 38 like pairs (74%) in the measured order, where the mark was 75% and chance gives 50%. Those cases rest on seven slabs, and no other ligand or sort of surface was tested.", "A search with twice the effort and another seed led DFT to a form of one of the changed surfaces over 0.1 eV lower in 11 of 46 repeated cases (by up to 1.33 eV). Those repeats were made without any deeper search. On halides, slabs with 1.5 to 2.1 times the atoms changed 12 cases' energies by 0.076 eV on average (2.1% of their mean size), and by at most 0.22. VASP, on the same structures and where it found the same total moments, changed 26 cases' energies by 0.035 eV on average (1.3% of their mean size), and by at most 0.18. A finer k-mesh changed 24 cases' energies by 0.007 eV on average (0.2% of their mean size), and by at most 0.08.", "With two or more ligands on the atom, one search alone can miss a far lower form. ", "Molecules and crystals passed our check of the changes between like cases, against measured or tabulated enthalpies, which include the vibrations that these energies lack. r²SCAN+rVV10's mean errors, with their shares of the enthalpies' mean size, were 0.17 eV (5%) for 19 sublimations of halides, 0.10 eV (9%) for 13 gaseous dimers and adducts, 0.31 eV (33%) for 9 gas reactions that each exchange two to four F for Cl (half of it from InF₃ alone) and 0.33 eV (35%) for 4 reactions that form gaseous acetylacetonates. In the first two groups its values mostly lie above the enthalpies. On r²SCAN+rVV10's structures the four shares were 4, 8, 50 and 52% in HSE06-D3(BJ); 11, 10, 39 and 46% in rev-vdW-DF2; 43, 42, 41 and 53% in RPBE; 4, 5, 35 and 24% in ωB97M-V.", "Energies are electronic ones, extrapolated to no smearing, with no zero-point, thermal or entropy terms and no spin–orbit coupling. They hold for this slab and coverage, and the slab's size wasn't varied for this case.", "These are differences between minima. No barrier was calculated, nor any decomposition of the ligands, and each gas is the one written molecule, though some would condense or form larger ones."], "values": [{"quantity": "energy to take up the last ligand from its acid", "definition": "[the starting surface] + CH₃SH → [the surface with 1 SCH₃ on its Cu atom and 1 Cl fewer] + HCl", "eV": {"r²SCAN+rVV10": -0.27, "HSE06-D3(BJ)": -0.26, "rev-vdW-DF2": -0.41, "RPBE": -0.06}, "agreement": "The 3 methods with dispersion agree on the sign, and span 0.15 eV, or 56% of r²SCAN+rVV10's value. RPBE, without dispersion, has the same sign as r²SCAN+rVV10."}, {"quantity": "energy for the atom to leave with its ligands", "definition": "[the surface with 1 SCH₃ on its Cu atom and 1 Cl fewer] → [the surface without its Cu atom and 2 Cl] + CuCl(SCH₃)", "eV": {"r²SCAN+rVV10": 3.61, "HSE06-D3(BJ)": 3.82, "rev-vdW-DF2": 2.93, "RPBE": 1.09}, "agreement": "The 3 methods with dispersion agree on the sign, and span 0.89 eV, or 25% of r²SCAN+rVV10's value. RPBE, without dispersion, has the same sign as r²SCAN+rVV10."}, {"quantity": "energy for the atom to leave as its plain halide", "definition": "[the starting surface] → [the surface without its Cu atom and 2 Cl] + CuCl₂", "eV": {"r²SCAN+rVV10": 3.57, "HSE06-D3(BJ)": 3.71, "rev-vdW-DF2": 2.79, "RPBE": 1.26}, "agreement": "The 3 methods with dispersion agree on the sign, and span 0.92 eV, or 26% of r²SCAN+rVV10's value. RPBE, without dispersion, has the same sign as r²SCAN+rVV10."}, {"quantity": "energy of the whole removal from this site", "definition": "[the starting surface] + CH₃SH → [the surface without its Cu atom and 2 Cl] + CuCl(SCH₃) + HCl", "eV": {"r²SCAN+rVV10": 3.34, "HSE06-D3(BJ)": 3.55, "rev-vdW-DF2": 2.52, "RPBE": 1.03}, "agreement": "The 3 methods with dispersion agree on the sign, and span 1.03 eV, or 31% of r²SCAN+rVV10's value. RPBE, without dispersion, has the same sign as r²SCAN+rVV10."}, {"quantity": "energy of the whole removal from the bulk crystal", "definition": "[one Cu atom's share of the bulk crystal] + CH₃SH → CuCl(SCH₃) + HCl", "eV": {"r²SCAN+rVV10": 1.79, "HSE06-D3(BJ)": 1.96, "rev-vdW-DF2": 1.29, "RPBE": 0.3}, "agreement": "The 3 methods with dispersion agree on the sign, and span 0.67 eV, or 37% of r²SCAN+rVV10's value. RPBE, without dispersion, has the same sign as r²SCAN+rVV10."}], "notes": ["In 4 of the slabs the program warned of a lower magnetic state than the order that is kept.", "In RPBE and rev-vdW-DF2 a slab has next to no gap where r²SCAN+rVV10 gives it one, so those values are less sure.", "HSE06-D3(BJ)'s values are less sure, since the program warned of the surface without its Cu atom and 2 Cl (lower energy magnetic state).", "rev-vdW-DF2's values are less sure, since the program warned of the starting surface, the surface with 1 SCH₃ on its Cu atom and 1 Cl fewer, the surface without its Cu atom and 2 Cl and CuCl₂ (lower energy magnetic state, unconfirmed state, fractionally occupied shell).", "RPBE's values are less sure, since the program warned of the starting surface, the surface with 1 SCH₃ on its Cu atom and 1 Cl fewer, the surface without its Cu atom and 2 Cl and CuCl₂ (lower energy magnetic state, changed orbitals)."], "states": {"about": "All of these are r²SCAN+rVV10's, unless a key names another method. An atom's number is its place in the cell, and a bonded neighbour is any atom within about 1.3 times the sum of the covalent radii. Atoms' moments are Hirshfeld's. A slab's gap and edges are those of the whole thin slab at its k-points, surface states and underside included, so they aren't the material's own. Where a molecule has no bound empty level, its LUMO is a state of its box. The dipole is the whole cell's, and is positive where its positive end is on top. Numbers differ from state to state. Positions are those of the reacting atom, its ligands and their bonded neighbours, or of the atoms around a vacancy, with the vacuum along +z.", "each": [{"state": "the starting surface", "formula": "Cu₃₀Cl₆₀", "bonded_neighbours_Å": {"Cu22": "Cl46 2.28, Cl54 2.28, Cl73 2.28, Cl81 2.28"}, "bonds_that_tie_it_to_the_surface_Å": {"Cu22": [2.28, 2.28, 2.28, 2.28]}, "bader_charges_e": {"Cu22": 1.01}, "moments_muB": {"cell": 30.0, "Cu22": 0.58, "sizes on the other Cu": "0.58 to 0.58"}, "gap_eV": {"r²SCAN+rVV10": 0.87, "HSE06-D3(BJ)": 2.53}, "band_edges_from_the_vacuum_eV": {"r²SCAN+rVV10": {"highest_filled": -7.12, "lowest_empty": -6.25}, "HSE06-D3(BJ)": {"highest_filled": -7.99, "lowest_empty": -5.46}}, "dipole_e_Å": 0.0, "positions_Å": "Cu22 5.84 7.99 13.11; Cl46 7.50 8.77 11.75; Cl54 5.40 6.21 11.75; Cl73 6.27 9.77 14.47; Cl81 4.18 7.21 14.47"}, {"state": "the surface with 1 SCH₃ on its Cu atom and 1 Cl fewer", "formula": "Cu₃₀CH₃SCl₅₉", "other_starts_relaxed_by_dft_lie_higher_by_eV": [0.0, 0.0], "bonded_neighbours_Å": {"Cu22": "Cl54 2.29, Cl46 2.29, Cl72 2.29, Cl80 2.29, S90 2.64"}, "bonds_that_tie_it_to_the_surface_Å": {"Cu22": [2.29, 2.29, 2.29, 2.29]}, "ligands'_bonds_to_metal_atoms_Å": ["SCH₃: S90–Cu6 2.25, S90–Cu10 2.25, S90–Cu22 2.64"], "rise_from_its_starting_place_Å": 0.04, "bader_charges_e": {"Cu22": 1.0, "S90": -0.3, "sum over the ligands": -0.18}, "moments_muB": {"cell": 30.0, "Cu22": 0.59, "S90": 0.33, "sizes on the other Cu": "0.52 to 0.58"}, "gap_eV": {"r²SCAN+rVV10": 0.53, "HSE06-D3(BJ)": 2.17}, "band_edges_from_the_vacuum_eV": {"r²SCAN+rVV10": {"highest_filled": -6.43, "lowest_empty": -5.9}, "HSE06-D3(BJ)": {"highest_filled": -7.28, "lowest_empty": -5.11}}, "dipole_e_Å": 0.37, "positions_Å": "Cu6 9.54 7.13 13.12; Cu10 7.42 4.54 13.11; Cu22 5.85 7.99 13.15; Cl46 7.44 8.83 11.73; Cl54 5.34 6.26 11.73; Cl72 6.25 9.81 14.48; Cl80 4.14 7.23 14.48; S90 7.71 6.47 14.25; C91 8.04 6.19 16.00; H92 7.13 5.80 16.45; H93 8.30 7.15 16.45; H94 8.86 5.49 16.12"}, {"state": "CH₃SH", "formula": "CH₄S", "bonded_neighbours_Å": {"H1": "S2 1.34"}, "bader_charges_e": {"H1": -0.06, "S2": 0.02}}, {"state": "HCl", "formula": "HCl", "bonded_neighbours_Å": {"H1": "Cl2 1.28"}, "bader_charges_e": {"H1": 0.29, "Cl2": -0.29}}, {"state": "the surface without its Cu atom and 2 Cl", "formula": "Cu₂₉Cl₅₈", "other_starts_relaxed_by_dft_lie_higher_by_eV": [0.18, 0.59], "bonded_neighbours_Å": {"Cl53": "Cu24 2.13, Cu10 2.65", "Cl45": "Cu18 2.13, Cu6 2.65", "Cu24": "Cl53 2.13, Cl84 2.23, Cl61 2.26, Cl81 2.55", "Cu18": "Cl45 2.13, Cl69 2.23, Cl39 2.26, Cl70 2.55", "Cu10": "Cl54 2.27, Cl51 2.28, Cl62 2.29, Cl59 2.32, Cl53 2.65", "Cu6": "Cl54 2.27, Cl51 2.28, Cl46 2.29, Cl43 2.32, Cl45 2.65"}, "moments_muB": {"cell": 29.0, "sizes on the other Cu": "0.57 to 0.59"}, "gap_eV": {"r²SCAN+rVV10": 0.5, "HSE06-D3(BJ)": 2.05}, "dipole_e_Å": 0.07, "positions_Å": "Cu6 9.26 7.32 13.03; Cu10 7.19 4.78 13.03; Cu18 7.91 10.75 12.78; Cu24 3.55 5.42 12.78; Cl45 7.45 8.87 11.88; Cl53 5.30 6.25 11.88"}, {"state": "CuCl(SCH₃)", "formula": "CuCH₃SCl", "bonded_neighbours_Å": {"Cu1": "Cl2 2.05, S3 2.06"}, "bader_charges_e": {"Cu1": 0.65, "Cl2": -0.56, "S3": -0.17}, "moments_muB": {"molecule": 1.0, "S3": 0.49, "Cu1": 0.33, "Cl2": 0.12}, "homo_lumo_gap_eV": {"r²SCAN+rVV10": 1.13, "HSE06-D3(BJ)": 2.28}, "positions_Å": "Cu1 8.66 8.61 10.48; Cl2 8.19 8.35 12.46; S3 9.14 8.86 8.49; C4 7.75 8.18 7.56; H5 7.97 8.27 6.50; H6 6.84 8.73 7.80; H7 7.60 7.13 7.82"}, {"state": "CuCl₂", "formula": "CuCl₂", "bonded_neighbours_Å": {"Cu1": "Cl2 2.03, Cl3 2.03"}, "bader_charges_e": {"Cu1": 0.87, "Cl3": -0.43}, "moments_muB": {"molecule": 1.0, "Cu1": 0.49, "Cl2": 0.26, "Cl3": 0.26}}]}, "run_times": ["r²SCAN+rVV10 relaxation in our DFT code, with the learned potential PET-MAD choosing the steps, 11 runs (87 to 94 atoms): 189 to 830 s each on 16 vCPUs (AMD EPYC, Intel Xeon).", "r²SCAN+rVV10 single point in our DFT code, with a search for lower electronic states, 11 runs (87 to 94 atoms): 120 to 354 s each on 16 vCPUs (AMD EPYC, Intel Xeon 6975P-C).", "search for low forms with the learned potential PET-MAD and D3(BJ), 5 runs (87 to 94 atoms): 667 to 1,837 s each on 16 vCPUs (AMD EPYC).", "search for low forms with the learned potential PET-MAD and D3(BJ) (90 atoms): 885 s on 32 vCPUs (Intel Xeon).", "rev-vdW-DF2 single point in our DFT code, with a search for lower electronic states, 4 runs (87 to 94 atoms): 92 to 649 s each on 16 vCPUs (AMD EPYC, Intel Xeon 6975P-C).", "RPBE single point in our DFT code, with a search for lower electronic states, 4 runs (87 to 94 atoms): 75 to 161 s each on 16 vCPUs (AMD EPYC, Intel Xeon 6975P-C).", "HSE06-D3(BJ) single point in our DFT code, with a search for lower electronic states, 3 runs (87 to 90 atoms): 19 to 24 s each on one H200.", "anneals by molecular dynamics, and relaxations with a learned potential, and not DFT, 3 runs (87 to 94 atoms): 73 to 106 s each on one shared H100.", "HSE06-D3(BJ) single point in our DFT code, with a search for lower electronic states (94 atoms): 24 s on one H100.", "search for a molecule's low forms with the learned potential OrbMol-v2, 4 runs (2 to 7 atoms): 9 to 12 s each on 8 vCPUs (AMD EPYC, Intel Xeon).", "r²SCAN+rVV10 relaxation of a molecule in our DFT code, with the learned potential OrbMol-v2 choosing the steps, 4 runs (2 to 7 atoms): 13 to 443 s each on 16 vCPUs (AMD EPYC, Intel Xeon).", "r²SCAN+rVV10 single point of a molecule in our DFT code, with a search for lower electronic states, 3 runs (2 to 6 atoms): 37 to 78 s each on 8 vCPUs (AMD EPYC).", "rev-vdW-DF2 single point of a molecule in our DFT code, with a search for lower electronic states, 3 runs (2 to 6 atoms): 21 to 66 s each on 8 vCPUs (AMD EPYC).", "RPBE single point of a molecule in our DFT code, with a search for lower electronic states, 3 runs (2 to 6 atoms): 9 to 74 s each on 8 vCPUs (AMD EPYC).", "HSE06-D3(BJ) single point of a molecule in our DFT code, with a search for lower electronic states, 2 runs (2 to 6 atoms): 17 to 25 s each on 8 vCPUs (AMD EPYC).", "ωB97M-V single point of a molecule in our DFT code, with a search for lower electronic states, 2 runs (2 to 6 atoms): 60 to 85 s each on 8 vCPUs (AMD EPYC).", "r²SCAN+rVV10 single point of a molecule in our DFT code, with a search for lower electronic states (7 atoms): 95 s on 16 vCPUs (Intel Xeon).", "rev-vdW-DF2 single point of a molecule in our DFT code, with a search for lower electronic states (7 atoms): 41 s on 16 vCPUs (AMD EPYC).", "RPBE single point of a molecule in our DFT code, with a search for lower electronic states (7 atoms): 103 s on 16 vCPUs (Intel Xeon).", "HSE06-D3(BJ) single point of a molecule in our DFT code, with a search for lower electronic states (7 atoms): 18 s on one H100.", "ωB97M-V single point of a molecule in our DFT code, with a search for lower electronic states (7 atoms): 20 s on one H100.", "HSE06-D3(BJ) single point of a molecule in our DFT code, with a search for lower electronic states (3 atoms): 17 s on one H200.", "ωB97M-V single point of a molecule in our DFT code, with a search for lower electronic states (3 atoms): 19 s on one H200.", "r²SCAN+rVV10 single point of the bulk crystal in our DFT code, with a search for lower electronic states (3 atoms): 8 s on 16 vCPUs (AMD EPYC).", "rev-vdW-DF2 single point of the bulk crystal in our DFT code, with a search for lower electronic states (3 atoms): 7 s on 16 vCPUs (AMD EPYC).", "RPBE single point of the bulk crystal in our DFT code, with a search for lower electronic states (3 atoms): 7 s on 16 vCPUs (AMD EPYC).", "HSE06-D3(BJ) single point of the bulk crystal in our DFT code, with a search for lower electronic states (3 atoms): 12 s on one H100."]}